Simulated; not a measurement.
{"title": "GeH₃* → GeH* + H₂(g), at two bonded surface atoms (Si–GeH₃ and Si–H) on otherwise H-covered Si(110)", "sort": "elimination from an adsorbed fragment", "process": "epitaxy on Si from the vapour, or its doping, pretreatment or contamination", "equation": "GeH₃* → GeH* + H₂(g)", "surface": "H-covered Si(110): unreconstructed. Each dangling bond bears H, except at the reacting site. The site is two bonded surface atoms (Si and Si), of which the first bears GeH₃ and the second H. In the equation, * marks a group on the surface.", "series": [{"series": "elimination from an adsorbed fragment, as the reaction changes (crystal: Si; face: (110); cover of the other sites: H; site: two bonded surface atoms)", "what_changes": "the reaction", "here": "GeH₃* → GeH* + H₂(g), at two bonded surface atoms (Si–GeH₃ and Si–H)"}, {"series": "elimination from an adsorbed fragment, as the face changes (reaction: GeH₃* → GeH* + H₂(g); crystal: Si; cover of the other sites: H)", "what_changes": "the face", "here": "(110), at two bonded surface atoms (Si–GeH₃ and Si–H)"}, {"series": "elimination from an adsorbed fragment, as the crystal changes (reaction: GeH₃* → GeH* + H₂(g); face: (110); cover of the other sites: H; site: two bonded surface atoms)", "what_changes": "the crystal", "here": "Si, at two bonded surface atoms (Si–GeH₃ and Si–H)"}, {"series": "elimination from an adsorbed fragment, as the site's atoms change (reaction: GeH₃* → GeH* + H₂(g); crystal: Si; face: (110); cover of the other sites: H; site: two bonded surface atoms)", "what_changes": "the site's atoms", "here": "at two bonded surface atoms (Si–GeH₃ and Si–H)"}], "method": {"slab": "The slab has 5 atomic layers, and was built at the bulk's r²SCAN+rVV10 lattice constants. Its lowest layer is held, as is the underside's ending of H. The top's reconstruction and cover were chosen, and weren't tested against others. For this record DFT relaxed all but the 24 held atoms of the slab's 87 (GeSi₆₀H₂₆), in a periodic cell of 11.53 by 10.87 Å at 90° (1.25 nm²) that is 25 Å high.", "dft": "Plane-wave PAW DFT in our DFT code, with a cutoff of 510 eV (around which the plane waves fade out), a 2×2 mesh of k-points shifted from Γ by 0.5 and 0.5 of a step, Gaussian smearing of 0.02 eV and a dipole correction. Each gas is one molecule in a box, at the same cutoff. Structures were converged on r²SCAN+rVV10's own forces, to 0.03 eV/Å unless a doubt says otherwise, by our optimiser, in which a learned potential only chooses the next point. Each energy is then a single point with a search for lower electronic states, magnetic ones included. The values in HSE06-D3(BJ), rev-vdW-DF2, RPBE and ωB97M-V are such single points on r²SCAN+rVV10's structures, and not those methods' own minima or saddles. RPBE has no dispersion term, so can put a state that dispersion binds, as it does a large adsorbed molecule, far too high.", "search": "Paths were searched with the potential PET-MAD (PET-MAD-S 1.6, learned from r²SCAN without spin), with D3(BJ) added. From 3 choices of reacting atoms it relaxed 112 poses with the bonds half made, tried to climb from 20 of them to saddles, and drove the bonds from 10 other starts, and found 24 paths, repeats included. 6 of the lowest paths were then tried in DFT. The record gives one that runs downhill from the gas if there is one, and otherwise the lowest, preferring those without side reactions. Each saddle has a negative curvature in DFT, and was followed down on both sides. A lower path, or another reaction altogether, may exist.", "clusters": "A value “on a cluster” is the slab's in ωB97M-V, plus the named method's less ωB97M-V's on H16GeSi6, which is cut from each structure around the reacting atoms, with H on its 10 cut bonds. A gas is its own cluster. Those runs are our DFT code's, all-electron and scalar-relativistic, with the functionals in x2c-TZVPPall with added diffuse functions, and with no counterpoise correction. CCSD(T) is on restricted Hartree–Fock orbitals, with a frozen core and frozen natural orbitals, in x2c-TZVPPall, and MP2 adds the step to x2c-QZVPPall with diffuse functions, without extrapolating. Whatever the cluster leaves out, such as most of a molecule's binding by dispersion, stays the hybrid's. As a test of the cut, the change from r²SCAN+rVV10 to ωB97M-V in the reaction energy differs by 0.07 eV between cluster and slab, or 5% of that value.", "zero_point_terms": "They are harmonic, from the vibrations of 5 atoms at and around the reacting bonds, with all the others held. Each is for r²SCAN+rVV10's own states, and needn't suit a method whose value is between others.", "warnings": "The optimiser's points go through the program's interface for dynamics, which can warn of a trajectory's energy whenever the search jumps to an unrelated structure. A real change of electronic state at a given structure shows against its single point, and is then listed as a doubt."}, "known_errors": ["This sort of step hasn't been checked against measurements. Where 17 of our saddles' energies from the gas were set against experiments, mostly for small molecules on silicon and metals, r²SCAN+rVV10 was off by 0.38 eV on average (70% of their mean size), and too low in 16. On the same structures the error was 0.30 eV (55%) in rev-vdW-DF2, 0.28 eV (51%) in RPBE.", "In 94 random steps of this kind, a second search with two to four times the tries found a path more than 0.1 eV lower, or one with no barrier, in 6, where barriers averaged 1.0 eV. Six slower ones hadn't ended, and neither search can find a mechanism that wasn't among its routes.", "On our structures, mostly of non-metals, VASP's single points repeated 133 of r²SCAN+rVV10's barriers to 0.008 eV on average (1% of their mean size), and 159 reaction energies to 0.012 eV (1%). A finer k-mesh moved such values by under 0.01 eV on average (under 1%), and by 0.17 eV at most.", "Energies are electronic ones, extrapolated to no smearing, with no zero-point, thermal or entropy terms and no spin–orbit coupling. They hold for this slab and coverage, and the slab's size wasn't varied for this case."], "doubts": ["Some of these results are doubtful; see the notes after them."], "reacting_bonds": {"site_and_mechanism": "the group's H leaves with one of its own H atoms", "bonds_to_form": ["H85–H86"], "bonds_to_break": ["Ge84–H85", "Ge84–H86"]}, "outcome": "One saddle was found on the path.", "values": [{"quantity": "barrier, for a part of the step", "definition": "The energy of the saddle less that of the surface before the step. The path itself starts 1.35 eV above the latter, and no barrier between those two was calculated.", "eV": {"r²SCAN+rVV10": 1.71, "CCSD(T) on a cluster": 1.89, "HSE06-D3(BJ)": 1.75, "rev-vdW-DF2": 1.53, "RPBE": 1.6, "ωB97M-V": 1.85}, "agreement": "The slab's 4 methods with dispersion span 0.32 eV, or 19% of r²SCAN+rVV10's value.", "zero_point_term_to_add_eV": {"r²SCAN+rVV10": -0.11}}, {"quantity": "reverse barrier, for a part of the step", "definition": "The energy of the saddle less that of the path's end.", "eV": {"r²SCAN+rVV10": 0.41, "CCSD(T) on a cluster": 0.49, "HSE06-D3(BJ)": 0.5, "rev-vdW-DF2": 0.53, "RPBE": 0.54, "ωB97M-V": 0.49}, "agreement": "The slab's 4 methods with dispersion span 0.12 eV, or 29% of r²SCAN+rVV10's value.", "zero_point_term_to_add_eV": {"r²SCAN+rVV10": -0.02}}, {"quantity": "reaction energy", "definition": "The energy of the products apart less that of the surface before the step. It's negative where the step releases energy. The surface after was relaxed from this path's end, and may not be in its lowest form.", "eV": {"r²SCAN+rVV10": 1.39, "CCSD(T) on a cluster": 1.51, "HSE06-D3(BJ)": 1.39, "rev-vdW-DF2": 1.08, "RPBE": 1.03, "ωB97M-V": 1.5}, "agreement": "The slab's 4 methods with dispersion agree on the sign, and span 0.42 eV, or 30% of r²SCAN+rVV10's value. RPBE, without dispersion, has the same sign as r²SCAN+rVV10.", "zero_point_term_to_add_eV": {"r²SCAN+rVV10": -0.16}}, {"quantity": "reaction energy before anything leaves", "definition": "The energy of the path's end less that of the surface before the step.", "eV": {"r²SCAN+rVV10": 1.3, "CCSD(T) on a cluster": 1.4, "HSE06-D3(BJ)": 1.25, "rev-vdW-DF2": 1.01, "RPBE": 1.06, "ωB97M-V": 1.36}, "agreement": "The slab's 4 methods with dispersion agree on the sign, and span 0.35 eV, or 27% of r²SCAN+rVV10's value. RPBE, without dispersion, has the same sign as r²SCAN+rVV10.", "zero_point_term_to_add_eV": {"r²SCAN+rVV10": -0.09}}, {"quantity": "desorption energy of what leaves", "definition": "The energy of the products apart less that of the path's end. It includes the surface's relaxation afterwards, and no barrier to it was searched for.", "eV": {"r²SCAN+rVV10": 0.09, "CCSD(T) on a cluster": 0.11, "HSE06-D3(BJ)": 0.14, "rev-vdW-DF2": 0.08, "RPBE": -0.03, "ωB97M-V": 0.15}, "agreement": "The slab's 4 methods with dispersion agree on the sign, and span 0.07 eV.", "zero_point_term_to_add_eV": {"r²SCAN+rVV10": -0.07}}], "notes": ["Where two minima follow each other on the path, the saddle between them wasn't located. They can differ in conformation or in bonding.", "No rate is given, since the barrier or the vibrations that were calculated don't support one."], "states": {"about": "All of these are r²SCAN+rVV10's, unless a key names another method. An atom's number is its place in the cell, and a bonded neighbour is any atom within about 1.3 times the sum of the covalent radii, which at a saddle can be a mere contact. Energies count from the surface before the step, with any arriving gas far away. An imaginary wavenumber is from DFT's curvature along a direction that the optimiser's model gave, so its size is a lower limit. Stiff vibrations are the harmonic ones above 1300 cm⁻¹, of the atoms around the reacting bonds alone. Bader's charges are left out where their basins were doubtful, and on a slab with covalent bonds between like atoms, where their signs can mislead. Löwdin's are on another scale, and are too positive by the electrons that their orbitals miss, as their mean shows. A slab's gap and edges are those of the whole thin slab at its k-points, surface states and underside included, so they aren't the material's own. Those points omit Γ, so they can overstate even the slab's gap, and serve only to compare states. Where a molecule has no bound empty level, its LUMO is a state of its box. The dipole is the whole cell's, and is positive where its positive end is on top.", "in_order": [{"state": "the surface before the step", "is": "a minimum", "energy_eV": 0.0, "lengths_Å": {"H85–H86": 2.47, "Ge84–H85": 1.52, "Ge84–H86": 1.53}, "stiff_vibrations_per_cm": [2111, 2121, 2160], "bonded_neighbours_Å": {"Ge84": "H85 1.52, H86 1.53, H87 1.53, Si5 2.39", "H85": "Ge84 1.52", "H86": "Ge84 1.53"}, "loewdin_charges_e": {"Ge84": 0.24, "H85": -0.04, "H86": -0.03, "mean of all atoms": 0.04}, "gap_eV": {"r²SCAN+rVV10": 2.06, "HSE06-D3(BJ)": 2.49}, "band_edges_from_the_vacuum_eV": {"r²SCAN+rVV10": {"highest_filled": -5.31, "lowest_empty": -3.26}, "HSE06-D3(BJ)": {"highest_filled": -5.55, "lowest_empty": -3.06}}, "dipole_e_Å": -0.02}, {"state": "the path's start", "is": "a minimum", "energy_eV": 1.35, "lengths_Å": {"H85–H86": 2.12, "Ge84–H85": 1.57, "Ge84–H86": 1.82}, "other_bonds_since_the_reactants": "Si5–H86 formed"}, {"state": "the saddle", "is": "a saddle", "energy_eV": 1.71, "lengths_Å": {"H85–H86": 1.12, "Ge84–H85": 1.66, "Ge84–H86": 1.74}, "angles_deg": {"Ge84–H85–H86": 75, "Ge84–H86–H85": 67}, "imaginary_wavenumber_per_cm": 969, "stiff_vibrations_per_cm": [1567, 1754, 1917], "bonded_neighbours_Å": {"Ge84": "H87 1.58, H85 1.66, H86 1.74, Si5 2.55", "H85": "Ge84 1.66", "H86": "Ge84 1.74"}, "loewdin_charges_e": {"Ge84": 0.05, "H85": 0.02, "H86": 0.11, "mean of all atoms": 0.04}, "gap_eV": {"r²SCAN+rVV10": 2.04, "HSE06-D3(BJ)": 2.48}, "dipole_e_Å": -0.02}, {"state": "intermediate 1", "is": "a minimum", "energy_eV": 1.5, "lengths_Å": {"H85–H86": 0.8, "Ge84–H85": 1.88, "Ge84–H86": 1.97}}, {"state": "the path's end", "is": "a minimum", "energy_eV": 1.3, "lengths_Å": {"H85–H86": 0.75, "Ge84–H85": 2.57, "Ge84–H86": 2.62}, "stiff_vibrations_per_cm": [1958, 4281], "bonded_neighbours_Å": {"Ge84": "H87 1.57, H78 1.97, Si5 2.51", "H85": "H86 0.75", "H86": "H85 0.75"}, "loewdin_charges_e": {"Ge84": 0.08, "H85": 0.06, "H86": 0.05, "mean of all atoms": 0.04}, "gap_eV": {"r²SCAN+rVV10": 1.86, "HSE06-D3(BJ)": 2.32}, "dipole_e_Å": 0.03, "other_bonds_since_the_reactants": "H78–Ge84 formed"}, {"state": "the surface after the step", "is": "a minimum", "stiff_vibrations_per_cm": [1950], "bonded_neighbours_Å": {"Ge84": "H87 1.57, H78 1.88, Si5 2.51"}, "loewdin_charges_e": {"Ge84": 0.09, "mean of all atoms": 0.04}, "gap_eV": {"r²SCAN+rVV10": 1.71, "HSE06-D3(BJ)": 2.18}, "band_edges_from_the_vacuum_eV": {"r²SCAN+rVV10": {"highest_filled": -5.32, "lowest_empty": -3.61}, "HSE06-D3(BJ)": {"highest_filled": -5.53, "lowest_empty": -3.35}}, "dipole_e_Å": -0.03, "other_bonds_since_the_reactants": "H78–Ge84 formed"}, {"state": "the leaving gas", "is": "a molecule of H₂", "lengths_Å": {"H85–H86": 0.74}, "stiff_vibrations_per_cm": [4431], "bonded_neighbours_Å": {"H85": "H86 0.74", "H86": "H85 0.74"}, "loewdin_charges_e": {"H85": 0.04, "H86": 0.04, "mean of all atoms": 0.04}, "homo_lumo_gap_eV": {"r²SCAN+rVV10": 10.91, "HSE06-D3(BJ)": 11.49}}]}, "structures": {"about": "Positions in Å of the reacting groups and the atoms that hold them, with the vacuum along +z. The slab is periodic in its plane, so two bonded atoms may be printed a cell apart. The minima and saddles are r²SCAN+rVV10's.", "the path's start": "Si5 5.76 2.65 14.88; H78 3.83 5.94 16.10; Ge84 5.73 3.08 17.47; H85 6.67 4.31 17.69; H86 5.68 3.92 15.85; H87 4.38 3.87 17.61", "the saddle": "Si5 5.76 2.69 14.93; H78 3.79 5.96 16.10; Ge84 5.73 3.32 17.39; H85 5.99 4.88 16.90; H86 5.77 4.32 15.96; H87 4.18 3.60 17.31", "the path's end": "Si5 5.66 2.85 14.97; H78 3.93 5.71 16.01; Ge84 4.90 4.25 16.90; H85 6.28 2.74 18.46; H86 6.85 2.90 18.01; H87 6.19 5.16 16.97"}, "notes_on_the_results": {"doubts": ["As relaxed, the path's start differs from the surface as it was built and described: it has gained 1 Si–H bond.", "Ge84–H85 parted between intermediate 1 and the path's end, where no saddle was located, so the saddles given are those of other parts of the step.", "The path's start lies 1.35 eV above the surface before the step. No path up to it was converged, so a higher saddle may lie there."]}, "run_times": ["relaxations with the learned potential PET-MAD and D3(BJ) (87 atoms): 31 s on 8 vCPUs (AMD EPYC).", "search for the step's paths with the learned potential PET-MAD and D3(BJ) (87 atoms): 1,238 s on 16 vCPUs (AMD EPYC).", "r²SCAN+rVV10 relaxation in our DFT code, with the learned potential PET-MAD choosing the steps, 2 runs (85 to 87 atoms): 32 to 41 s each on 16 vCPUs (AMD EPYC).", "r²SCAN+rVV10 single point in our DFT code, with a search for lower electronic states, 8 runs (85 to 87 atoms): 47 to 251 s each on 16 vCPUs (AMD EPYC, Intel Xeon).", "r²SCAN+rVV10 search for saddles and their ends in our DFT code, with the learned potential PET-MAD choosing the steps (87 atoms): 1,304 s on 16 vCPUs (AMD EPYC).", "r²SCAN+rVV10 relaxation of a molecule in our DFT code, with the learned potential PET-MAD choosing the steps (2 atoms): 20 s on 8 vCPUs (Intel Xeon).", "r²SCAN+rVV10 single point of a molecule in our DFT code, with a search for lower electronic states (2 atoms): 24 s on 8 vCPUs (Intel Xeon).", "rev-vdW-DF2 single point of a molecule in our DFT code, with a search for lower electronic states (2 atoms): 13 s on 8 vCPUs (AMD EPYC).", "RPBE single point of a molecule in our DFT code, with a search for lower electronic states (2 atoms): 8 s on 8 vCPUs (Intel Xeon).", "HSE06-D3(BJ) single point of a molecule in our DFT code, with a search for lower electronic states (2 atoms): 11 s on 8 vCPUs (AMD EPYC).", "ωB97M-V single point of a molecule in our DFT code, with a search for lower electronic states (2 atoms): 39 s on 8 vCPUs (Intel Xeon).", "rev-vdW-DF2 single point in our DFT code, with a search for lower electronic states (87 atoms): 57 s on 16 vCPUs (Intel Xeon).", "RPBE single point in our DFT code, with a search for lower electronic states (87 atoms): 27 s on 16 vCPUs (AMD EPYC).", "HSE06-D3(BJ) single point in our DFT code, with a search for lower electronic states (87 atoms): 16 s on one H200.", "ωB97M-V single point in our DFT code, with a search for lower electronic states (87 atoms): 33 s on one H200.", "rev-vdW-DF2 single points on 3 structures in our DFT code, with a search for lower electronic states (87 atoms): 170 s on 16 vCPUs (Intel Xeon).", "RPBE single points on 3 structures in our DFT code, with a search for lower electronic states (87 atoms): 77 s on 16 vCPUs (AMD EPYC).", "HSE06-D3(BJ) single points on 3 structures in our DFT code, with a search for lower electronic states (87 atoms): 44 s on one H200.", "ωB97M-V single points on 3 structures in our DFT code, with a search for lower electronic states (87 atoms): 103 s on one H200.", "r²SCAN+rVV10 force constants by finite differences in our DFT code, 4 runs (85 to 87 atoms): 96 to 161 s each on 16 vCPUs (AMD EPYC).", "r²SCAN+rVV10 force constants by finite differences in our DFT code (2 atoms): 27 s on 8 vCPUs (AMD EPYC).", "single points of a molecule or a capped cluster in HSE06-D3(BJ), ωB97M-V, r²SCAN+rVV10, in a triple-zeta basis, in our DFT code, 5 runs (2 to 23 atoms): 3 to 21 s each on 8 vCPUs (AMD EPYC).", "CCSD(T) of a molecule or a capped cluster in a triple-zeta basis, with MP2 in a quadruple-zeta one, in our DFT code, 4 runs (21 to 23 atoms): 122 to 160 s each on 16 vCPUs (AMD EPYC).", "CCSD(T) of a molecule or a capped cluster in a triple-zeta basis, with MP2 in a quadruple-zeta one, in our DFT code (2 atoms): 3 s on 8 vCPUs (AMD EPYC)."]}